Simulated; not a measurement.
{"formula": "W2Mo3Si3", "space_group": "Ibam", "property": "Bader charges", "method": {"name": "r²SCAN, with Bader's analysis of the density", "program": "our DFT code", "known_error": "In our tests on over 100 crystals, our DFT code's and VASP's mean charges of an element differed by 0.01 e in the median, and by about 0.3 e at most, in perchlorates, where our DFT code's match a calculation with all the electrons."}, "notes": ["Sites are numbered by element in the order of the structure's list, and are given only where an element's atoms differ by 0.05 e or more.", "A Bader charge is not an oxidation state: in a salt it's usually smaller, and in an alloy it also counts how the atoms share the space.", "Our own script averages the atoms' charges, and gives any maximum of the density on a bond between two like atoms of a non-metal or metalloid to those atoms.", "Electrons between the atoms, as in an electride, count as an atom's unless the density has a maximum there.", "The values leave out spin–orbit coupling."], "structure": {"cell": {"a": 9.633, "b": 9.65, "c": 4.897}, "sites": [["W", "8j", 0.2239, 0.4246, 0], ["Mo", "4a", 0, 0, 0.25], ["Mo", "8j", 0.0778, 0.7235, 0], ["Si", "4b", 0.5, 0, 0.25], ["Si", "8j", 0.1661, 0.1683, 0]], "relaxed_in": "r²SCAN", "starting_structure": "a calculated one from the Materials Project"}, "values": {"mean_charges_e": {"W": 0.29, "Mo": 0.34, "Si": -0.53}, "charges_of_unlike_sites_e": {"Mo1": 0.28, "Mo2": 0.37}, "mean_basin_volumes_Å3": {"W": 15.4, "Mo": 14.2, "Si": 13.5}}, "ground_state": {"method": "r²SCAN", "program": "our DFT code", "energy_above_hull_meV_per_atom": 18, "magnetic_order": "none"}, "run_times": {"this_property": ["Our DFT code, r²SCAN single point with Bader charges (16 atoms, 375 k-points): 24 s on 16 vCPUs (AMD EPYC)."]}}